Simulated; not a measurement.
{"formula": "Rh2Sn", "space_group": "Pnma", "property": "magnetic moments under pressure", "method": {"name": "r²SCAN, from cells of slightly less and more volume with the shape and atoms relaxed, at 0 K", "program": "dft", "known_error": "In our tests of r²SCAN on three strongly magnetic metals, the net moment's fall with pressure was within 12% of the measured one in two of them, but three times too small in YFe₂, and in 29 crystals whose d ln m/d ln V was 1 or more, another meta-GGA found no magnetic order in half, and typically differed by a factor of two in the rest."}, "notes": ["The values leave out spin–orbit coupling."], "caution": "The crystal's structure or ground state is in some doubt; see the notes after the results.", "structure": {"cell": {"a": 5.544, "b": 4.235, "c": 8.039}, "sites": [["Rh", "4c", 0.0463, 0.25, 0.2245], ["Rh", "4c", 0.1688, 0.25, 0.5694], ["Sn", "4c", 0.1907, 0.25, 0.8988]], "relaxed_in": "r²SCAN", "starting_structure": "a measured one from the Crystallography Open Database"}, "values": {"log_moment_slope_with_log_volume": 3.09, "hydrostatic_bulk_modulus_GPa": 197}, "ground_state": {"method": "r²SCAN", "program": "dft", "energy_above_hull_meV_per_atom": 0, "magnetic_order": "ferromagnetic", "kind_of_order_is_decided_in_this_method": false}, "notes_on_the_results": {"notes": ["With 2% less and more volume (steps of 0.02 in ln V), and the shape and atoms relaxed, in the same magnetic order, the pressure changes by +4.14 and −3.72 GPa, which is a bulk modulus of 197 GPa. Each 1% of volume changes a by 0.39%, b by 0.32% and c by 0.29%.", "The integral of the spin density's size, which is 0.14 μB per atom, changes by −6.14% when squeezed and by +6.23% when stretched, so d ln m/d ln V is 3.09. The net moment changes by −0.018 and +0.019 μB per formula unit.", "The remaining notes are on the crystal's structure and ground state.", "The magnetic order is undecided, since the lowest states are too close to rank with confidence. DFT often gives a metal weak moments that the real one lacks, so this one's may not be real."]}, "run_times": {"this_property": ["r²SCAN relaxation in a fixed cell, 8 runs (12 atoms, 490 k-points, spin-polarised): from 66 s to 2.8 min (both of those: 3 steps) on 16 vCPUs, summing to 14 min."]}}